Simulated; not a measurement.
{"formula": "MnSbO4", "space_group": "Pbcn", "property": "band gap", "method": {"name": "HSE06, without phonons or spin–orbit coupling, but for the values that name the coupling", "program": "dft", "known_error": "In our tests on 44 magnetic insulators of 3d metals, HSE06 missed the measured gap, mostly an edge of absorption, by 0.7 eV on average, and was usually too wide."}, "notes": ["That is with the moments along c, and is only an estimate, since a magnet's band edges may be other states in the two methods.", "The remaining notes are on the crystal's structure and ground state.", "r²SCAN+U can choose the wrong magnetic order, or give one to a crystal that really has none."], "caution": "The crystal's structure or ground state is in some doubt; see the notes after the results.", "structure": {"cell": {"a": 4.654, "b": 5.591, "c": 10.274}, "sites": [["Mn", "4a", 0, 0, 0], ["Sb", "4c", 0, 0.2957, 0.25], ["O", "8d", 0.1994, 0.2554, 0.0832], ["O", "8d", 0.2349, 0.0278, 0.3293]], "relaxed_in": "r²SCAN+U (U = 1.7 eV on Mn)", "starting_structure": "a calculated one from the Alexandria database"}, "values": {"band_gap_eV": 2.18, "gap_type": "direct", "valence_top_at": "Γ", "conduction_bottom_at": "Γ", "least_direct_gap_eV": 2.18, "band_gap_with_spin_orbit_eV": 2.18, "sizes_of_the_largest_moments_within_atomic_spheres_μB": {"Mn": 3.37}}, "ground_state": {"method": "r²SCAN+U", "program": "dft", "energy_above_hull_meV_per_atom": 11, "band_gap_eV": 0.78, "band_gap_with_spin_orbit_eV": 0.78, "magnetic_order": "ferromagnetic", "kind_of_order_is_decided_in_this_method": false}, "notes_on_the_results": {"notes": ["Both edges belong to the majority spin.", "Spin–orbit coupling doesn't change the gap in r²SCAN+U on this structure, and so is taken not to change HSE06's.", "The remaining notes are on the crystal's structure and ground state.", "The crystal lies 11 meV per atom above another structure of this formula, one built by analogy with a form of CrSbO₄, in space group Cmmm.", "The magnetic order is undecided, since the lowest states are too close to rank with confidence.", "The gap depends on the order: in r²SCAN+U and on the same k-points, another state, with opposed spins and no net moment, has a gap that is 0.23 eV wider."]}, "run_times": {"this_property": ["HSE06 single point with band energies (24 atoms, 24 k-points, bands at 5 k-points, spin-polarised): 49 s on 16 vCPUs (AMD EPYC)."]}}